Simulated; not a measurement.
{"formula": "ScB2C2", "space_group": "Pbam", "property": "phonon spectrum", "method": {"name": "harmonic phonons by finite displacements in r²SCAN", "program": "The DFT code for the forces and phonopy 4.13 for the interpolation, with our own scripts for the force constants and sums", "known_error": "In our tests on crystals that r²SCAN makes metals without moments, the entropy at 298 K was typically 2% from the measured one and at worst 13% too low (13 crystals), the highest optical frequency at Γ, without any longitudinal shift, typically 4% and at worst 14% (14), and the zone's boundary wasn't tested."}, "notes": ["The force constants are from frozen waves at 8 distinct wavevectors, on a superlattice that is at least 6 Å across.", "The electrons are smeared by 0.15 eV, which weakens any anomaly that comes from the Fermi surface.", "On a superlattice under 10 Å across the displacements may be off by 5% or more, since it has few of the long waves on which they rest.", "The sums over the modes are given whether or not the crystal survives to each temperature, and leave out anharmonicity, thermal expansion and the electrons' part.", "The k-points can move a metal's low modes far: in our tests a denser mesh raised one by half in one metal, and made a large imaginary one real in another.", "An instability that the Fermi surface causes between the calculated wavevectors could be missed, as could a weak one to a uniform strain.", "The Debye temperature is that of a Debye spectrum with the same mean frequency, and can lie far from the usual one, which rests on the sound waves.", "The dispersion's lines are in the reciprocal axes of the conventional cell, and run from Γ up to the wave that doubles the primitive cell. A point with * is interpolated, which is least sure for the lowest branches, and can make a real mode imaginary. On a superlattice under 10 Å across, a low mode with * can be off by half or more, as one was in our test of HfVGe.", "Wavevectors q are in the reciprocal axes of the conventional cell."], "values": {"has_imaginary_modes": false, "highest_frequency_cm-1": 1221, "optical_frequencies_at_gamma_cm-1": [167, 190, 202, 215, 233, 236, 247, 252, 255, 305, 315, 317, 339, 341, 389, 391, 391, 407, 428, 431, 435, 477, 504, 533, 566, 620, 627, 627, 632, 634, 648, 658, 680, 686, 686, 710, 816, 825, 846, 894, 925, 937, 959, 967, 982, 1042, 1067, 1085, 1090, 1097, 1122, 1195, 1202, 1204, 1209, 1213, 1219], "frequencies_at_zone_boundary_cm-1": {"q = (0, 1/2, 0)": [90, 90, 136, 136, 192, 192, 230, 230, 238, 238, 251, 251, 327, 327, 328, 328, 358, 358, 392, 392, 404, 404, 425, 425, 477, 477, 518, 518, 622, 622, 627, 627, 653, 653, 684, 684, 701, 701, 777, 777, 828, 828, 906, 906, 920, 920, 997, 997, 1049, 1049, 1092, 1092, 1110, 1110, 1199, 1199, 1205, 1205, 1218, 1218], "q = (1/2, 1/2, 0)": [154, 154, 201, 201, 206, 206, 211, 211, 245, 245, 249, 249, 315, 315, 334, 334, 383, 383, 400, 400, 408, 408, 442, 442, 544, 544, 567, 567, 599, 599, 616, 616, 649, 649, 677, 677, 689, 689, 690, 690, 848, 848, 856, 856, 967, 967, 967, 967, 1054, 1054, 1074, 1074, 1110, 1110, 1180, 1180, 1210, 1210, 1218, 1218], "q = (1/2, 0, 0)": [155, 155, 201, 201, 204, 204, 220, 220, 230, 230, 258, 258, 313, 313, 337, 337, 372, 372, 405, 405, 418, 418, 445, 445, 518, 518, 567, 567, 604, 604, 638, 638, 647, 647, 678, 678, 689, 689, 715, 715, 774, 774, 903, 903, 963, 963, 973, 973, 1041, 1041, 1084, 1084, 1108, 1108, 1181, 1181, 1210, 1210, 1219, 1219], "q = (1/2, 1/2, 1/2)": [188, 188, 220, 220, 224, 224, 231, 231, 262, 262, 275, 275, 353, 353, 367, 367, 393, 393, 406, 406, 420, 420, 434, 434, 509, 509, 542, 542, 586, 586, 587, 587, 615, 615, 646, 646, 689, 689, 693, 693, 844, 844, 850, 850, 960, 960, 964, 964, 1050, 1050, 1071, 1071, 1110, 1110, 1171, 1171, 1204, 1204, 1219, 1219], "q = (0, 0, 1/2)": [188, 211, 215, 222, 222, 231, 231, 235, 238, 246, 275, 278, 279, 293, 336, 359, 377, 379, 403, 406, 413, 424, 432, 454, 464, 514, 516, 567, 581, 589, 592, 607, 621, 631, 636, 644, 648, 686, 710, 813, 821, 849, 890, 917, 938, 955, 968, 969, 1043, 1055, 1088, 1093, 1093, 1112, 1190, 1193, 1204, 1207, 1210, 1221], "q = (1/2, 0, 1/2)": [188, 188, 222, 222, 225, 225, 232, 232, 268, 268, 276, 276, 351, 351, 374, 374, 394, 394, 398, 398, 428, 428, 444, 444, 507, 507, 512, 512, 575, 575, 596, 596, 640, 640, 645, 645, 691, 691, 712, 712, 773, 773, 906, 906, 952, 952, 967, 967, 1039, 1039, 1081, 1081, 1105, 1105, 1173, 1173, 1206, 1206, 1218, 1218], "q = (0, 1/2, 1/2)": [202, 202, 216, 216, 235, 235, 242, 242, 274, 274, 283, 283, 290, 290, 346, 346, 377, 377, 392, 392, 403, 403, 442, 442, 470, 470, 514, 514, 583, 583, 601, 601, 622, 622, 644, 644, 700, 700, 773, 773, 825, 825, 902, 902, 926, 926, 992, 992, 1041, 1041, 1091, 1091, 1105, 1105, 1192, 1192, 1202, 1202, 1215, 1215]}, "dispersion_cm-1": {"(ζ, 0, 0)": {"ζ = 0": [0, 0, 0, 167, 190, 202, 215, 233, 236, 247, 252, 255, 305, 315, 317, 339, 341, 389, 391, 391, 407, 428, 431, 435, 477, 504, 533, 566, 620, 627, 627, 632, 634, 648, 658, 680, 686, 686, 710, 816, 825, 846, 894, 925, 937, 959, 967, 982, 1042, 1067, 1085, 1090, 1097, 1122, 1195, 1202, 1204, 1209, 1213, 1219], "ζ = 1/4*": [76, 133, 177, 181, 188, 199, 219, 237, 237, 239, 252, 254, 311, 329, 338, 341, 361, 367, 371, 398, 402, 418, 425, 444, 508, 533, 552, 576, 578, 611, 630, 631, 637, 657, 669, 678, 681, 682, 718, 743, 819, 824, 911, 926, 943, 956, 965, 978, 1030, 1058, 1086, 1092, 1102, 1114, 1186, 1191, 1208, 1209, 1218, 1218], "ζ = 1/2": [155, 155, 201, 201, 204, 204, 220, 220, 230, 230, 258, 258, 313, 313, 337, 337, 372, 372, 405, 405, 418, 418, 445, 445, 518, 518, 567, 567, 604, 604, 638, 638, 647, 647, 678, 678, 689, 689, 715, 715, 774, 774, 903, 903, 963, 963, 973, 973, 1041, 1041, 1084, 1084, 1108, 1108, 1181, 1181, 1210, 1210, 1219, 1219]}, "(0, ζ, 0)": {"ζ = 0": [0, 0, 0, 167, 190, 202, 215, 233, 236, 247, 252, 255, 305, 315, 317, 339, 341, 389, 391, 391, 407, 428, 431, 435, 477, 504, 533, 566, 620, 627, 627, 632, 634, 648, 658, 680, 686, 686, 710, 816, 825, 846, 894, 925, 937, 959, 967, 982, 1042, 1067, 1085, 1090, 1097, 1122, 1195, 1202, 1204, 1209, 1213, 1219], "ζ = 1/4*": [45, 73, 113, 134, 181, 216, 224, 225, 234, 249, 249, 253, 310, 319, 328, 336, 345, 368, 375, 399, 406, 426, 429, 457, 474, 489, 508, 529, 626, 627, 627, 628, 650, 657, 681, 686, 691, 694, 711, 814, 826, 839, 895, 917, 930, 934, 978, 1000, 1046, 1056, 1090, 1095, 1097, 1119, 1196, 1203, 1203, 1208, 1215, 1219], "ζ = 1/2": [90, 90, 136, 136, 192, 192, 230, 230, 238, 238, 251, 251, 327, 327, 328, 328, 358, 358, 392, 392, 404, 404, 425, 425, 477, 477, 518, 518, 622, 622, 627, 627, 653, 653, 684, 684, 701, 701, 777, 777, 828, 828, 906, 906, 920, 920, 997, 997, 1049, 1049, 1092, 1092, 1110, 1110, 1199, 1199, 1205, 1205, 1218, 1218]}, "(0, 0, ζ)": {"ζ = 0": [0, 0, 0, 167, 190, 202, 215, 233, 236, 247, 252, 255, 305, 315, 317, 339, 341, 389, 391, 391, 407, 428, 431, 435, 477, 504, 533, 566, 620, 627, 627, 632, 634, 648, 658, 680, 686, 686, 710, 816, 825, 846, 894, 925, 937, 959, 967, 982, 1042, 1067, 1085, 1090, 1097, 1122, 1195, 1202, 1204, 1209, 1213, 1219], "ζ = 1/4*": [120, 128, 189, 192, 204, 213, 221, 241, 246, 251, 260, 266, 284, 294, 339, 345, 359, 384, 399, 400, 412, 428, 433, 444, 471, 509, 526, 567, 607, 614, 616, 620, 626, 632, 635, 660, 666, 686, 710, 815, 823, 847, 892, 921, 938, 957, 967, 976, 1043, 1061, 1086, 1091, 1095, 1117, 1192, 1199, 1202, 1209, 1210, 1219], "ζ = 1/2": [188, 211, 215, 222, 222, 231, 231, 235, 238, 246, 275, 278, 279, 293, 336, 359, 377, 379, 403, 406, 413, 424, 432, 454, 464, 514, 516, 567, 581, 589, 592, 607, 621, 631, 636, 644, 648, 686, 710, 813, 821, 849, 890, 917, 938, 955, 968, 969, 1043, 1055, 1088, 1093, 1093, 1112, 1190, 1193, 1204, 1207, 1210, 1221]}}, "density_of_states": {"bin_width_cm-1": 100, "percent_of_modes": [0, 5, 15, 12, 9, 8, 14, 4, 4, 9, 7, 6, 7]}, "mean_frequency_cm-1": 635, "mean_frequency_by_element_cm-1": {"Sc": 243, "B": 742, "C": 725}, "debye_temperature_of_the_mean_frequency_K": 1219, "widest_gap_cm-1": 49, "branch_groups": [{"branches": 48, "range_cm-1": [0, 1002], "kinetic_energy_percent": {"B": 38, "C": 37, "Sc": 25}}, {"branches": 6, "range_cm-1": [1030, 1122], "kinetic_energy_percent": {"B": 60, "C": 40}}, {"branches": 6, "range_cm-1": [1171, 1221], "kinetic_energy_percent": {"C": 68, "B": 32}}], "zero_point_energy_meV_per_atom": 118.2, "vibrational_free_energy_meV_per_atom": {"50 K": 118, "100 K": 118, "200 K": 115, "298 K": 107, "600 K": 58, "1000 K": -54}, "vibrational_entropy_J_per_K_mol_atoms": {"50 K": 0.1, "100 K": 1.2, "200 K": 5.1, "298 K": 9.5, "600 K": 21.2, "1000 K": 32.3}, "isochoric_heat_capacity_J_per_K_mol_atoms": {"50 K": 0.5, "100 K": 3.1, "200 K": 8.7, "298 K": 13.1, "600 K": 20.1, "1000 K": 22.9}, "isochoric_specific_heat_at_298_K_J_per_g_K": 0.723, "mean_on_site_force_constant_N_per_m": {"Sc": 169, "B": 402, "C": 443}, "rms_displacement_along_one_axis_at_298_K_Å": {"Sc": 0.06, "B": 0.06, "C": 0.06}, "rms_displacement_along_one_axis_at_0_K_Å": {"Sc": 0.041, "B": 0.051, "C": 0.05}, "rms_displacement_by_axis_at_298_K_Å": {"Sc": {"a": 0.061, "b": 0.059, "c": 0.06}, "B": {"a": 0.052, "b": 0.052, "c": 0.073}, "C": {"a": 0.051, "b": 0.05, "c": 0.075}}}, "structure": {"cell": {"a": 5.266, "b": 10.171, "c": 3.446}, "sites": [["Sc", "4g", 0.1384, 0.1484, 0], ["B", "4h", 0.0131, 0.6888, 0.5], ["B", "4h", 0.1439, 0.9646, 0.5], ["C", "4h", 0.1074, 0.5447, 0.5], ["C", "4h", 0.2026, 0.8091, 0.5]], "relaxed_in": "r²SCAN", "starting_structure": "a calculated one from the Materials Project"}, "ground_state": {"method": "r²SCAN", "program": "dft", "energy_above_hull_meV_per_atom": 4, "magnetic_order": "none"}, "notes_on_the_results": {"notes": ["The zone's boundary is listed only where a wave doubles the cell. The softest mode there has 53% of its kinetic energy on Sc, 25% on C and 22% on B, and moves the atoms mostly along c."]}, "run_times": {"this_property": ["r²SCAN single point (20 atoms, 240 k-points): 22 s on 4 vCPUs (Intel Xeon).", "r²SCAN single point, 87 runs: from 14 s (20 atoms, 240 k-points) to 2.6 min (40 atoms, 120 k-points) on 16 vCPUs, summing to 66 min.", "phonopy, phonon spectrum and thermal properties from given force constants (20 atoms): 3 s on 4 vCPUs (AMD EPYC).", "phonopy, phonon density of states from given force constants (20 atoms): 3 s on 4 vCPUs (AMD EPYC).", "phonopy, phonon dispersion from given force constants (20 atoms): 2 s on 4 vCPUs (AMD EPYC).", "Together these used 18 vCPU-hours."]}}